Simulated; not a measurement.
{"formula": "Sn2O(CN2)", "space_group": "Pccn", "property": "Seebeck coefficient against doping and temperature", "of": {"carriers": "holes"}, "method": {"name": "Boltzmann equation at a constant relaxation time, on r²SCAN's bands with spin–orbit coupling", "program": "The DFT code and BoltzTraP2 26.3.1", "known_error": "In our only tests with gaps over 1 eV in r²SCAN, on three oxides and TiCoSb, whose gaps reach 2.2 eV, it fell short of all 14 measured coefficients, typically by a third. Our checks add no k-points between the lines that a note describes, so a value can occasionally be off by several times what they show, above all where many bands cross near an edge, as in a supercell."}, "notes": ["Each mass is that of one parabolic band with as many holes and the same conductivity or Seebeck coefficient.", "The values without an axis are for grains of all orientations side by side.", "While one sign of carrier conducts, the coefficient depends on how the relaxation time changes with energy, and not on its length. The second set of values has scattering in proportion to the density of states, which in doped crystals missed measurements by more, nearly always falling short, and sometimes had the wrong sign.", "The highest power factor is sought among the dopings of 10¹⁷ to 10²¹ per cm³ that give the coefficient the carriers' own sign, and leave the Fermi level within 0.5 eV of the gap.", "Doping only moves the Fermi level in the static crystal's bands, which is crude at 10²¹ per cm³. Phonon drag and polarons are left out, and whether the crystal can be so doped or so heated isn't calculated.", "The remaining notes are on the crystal's structure and ground state.", "The gap in r²SCAN is typically 20 to 30% too narrow, by our tests."], "values": {"net_doping_per_cm3": [1e+18, 1e+19, 1e+20, 1e+21], "seebeck_coefficient_microvolt_per_K": {"300 K": [439, 246, 89, 23], "600 K": [532, 336, 155, 47], "900 K": [589, 392, 204, 71]}, "seebeck_coefficient_with_scattering_by_density_of_states_microvolt_per_K": {"300 K": [391, 200, 55, 2], "600 K": [478, 282, 106, 6], "900 K": [529, 332, 146, 15]}, "seebeck_coefficient_by_axis_microvolt_per_K": {"a": {"300 K": [439, 246, 89, 25], "600 K": [532, 335, 155, 52], "900 K": [589, 392, 204, 79]}, "b": {"300 K": [439, 246, 88, 20], "600 K": [531, 334, 154, 41], "900 K": [586, 388, 200, 61]}, "c": {"300 K": [441, 248, 91, 27], "600 K": [536, 340, 160, 54], "900 K": [595, 398, 210, 78]}}, "conductivity_over_relaxation_time_1e18_per_ohm_m_s": {"300 K": [0.043, 0.43, 4.0, 28], "600 K": [0.04, 0.4, 3.8, 27], "900 K": [0.037, 0.37, 3.5, 26]}, "conductivity_over_relaxation_time_by_axis_1e18_per_ohm_m_s": {"a": {"300 K": [0.042, 0.42, 3.9, 27], "600 K": [0.039, 0.39, 3.7, 26], "900 K": [0.036, 0.36, 3.4, 26]}, "b": {"300 K": [0.061, 0.6, 5.5, 36], "600 K": [0.056, 0.55, 5.2, 35], "900 K": [0.051, 0.51, 4.8, 33]}, "c": {"300 K": [0.027, 0.27, 2.5, 20], "600 K": [0.025, 0.25, 2.4, 19], "900 K": [0.024, 0.24, 2.3, 19]}}, "undoped_seebeck_coefficient_microvolt_per_K": {"900 K": -98}, "undoped_seebeck_coefficient_with_scattering_by_density_of_states_microvolt_per_K": {"900 K": 157}, "undoped_seebeck_coefficient_by_axis_microvolt_per_K": {"a": {"900 K": -162}, "b": {"900 K": -113}, "c": {"900 K": 55}}, "undoped_conductivity_over_relaxation_time_1e18_per_ohm_m_s": {"900 K": 0.00032}, "undoped_conductivity_over_relaxation_time_by_axis_1e18_per_ohm_m_s": {"a": {"900 K": 0.00033}, "b": {"900 K": 0.00045}, "c": {"900 K": 0.00018}}, "undoped_carriers_of_each_sign_per_cm3": {"900 K": 4000000000000000.0}, "fermi_level_below_the_valence_band_top_eV": {"300 K": [-0.07, 0.0, 0.11, 0.43], "600 K": [-0.19, -0.07, 0.09, 0.42], "900 K": [-0.34, -0.16, 0.05, 0.41]}, "conductivity_mass_in_electron_masses": {"300 K": [0.65, 0.66, 0.71, 1.0], "600 K": [0.7, 0.71, 0.75, 1.0], "900 K": [0.76, 0.77, 0.8, 1.1]}, "seebeck_mass_in_electron_masses": {"300 K": [0.66, 0.66, 0.68, 0.78], "600 K": [0.67, 0.68, 0.69, 0.8], "900 K": [0.7, 0.7, 0.71, 0.81]}, "highest_power_factor_over_relaxation_time_1e10_W_per_m_K2_s": {"300 K": 3.4, "600 K": 9.2, "900 K": 16}, "doping_at_that_power_factor_per_cm3": {"300 K": 4e+19, "600 K": 1e+20, "900 K": 3e+20}, "seebeck_coefficient_at_that_power_factor_microvolt_per_K": {"300 K": 138, "600 K": 135, "900 K": 140}, "gap_of_these_bands_eV": 1.57}, "structure": {"cell": {"a": 5.46, "b": 13.506, "c": 5.561}, "sites": [["Sn", "8e", 0.0476, 0.1505, 0.4651], ["C", "4a", 0, 0, 0], ["O", "4c", 0.25, 0.25, 0.2504], ["N", "8e", 0.1231, 0.0665, 0.0874]], "relaxed_in": "r²SCAN", "starting_structure": "a calculated one from the Materials Cloud three-dimensional crystals database, as copied in the data set Massive Atomic Diversity"}, "ground_state": {"method": "r²SCAN", "program": "dft", "energy_above_hull_meV_per_atom": 78, "magnetic_order": "none"}, "notes_on_the_results": {"notes": ["The bands have a gap of 1.57 eV, against a gap of 1.58 eV without spin–orbit coupling.", "The sums count the calculated bands' states within 1.2 eV of the band edges, with BoltzTraP2's limit on the Fermi function's argument (fd._FD_XMAX) set to 60. For the second set, our script finds the mean squared velocity at each energy in bins of 0.005 meV, on up to eight randomly shifted k-meshes.", "BoltzTraP2 interpolated the bands from 838 k-points that symmetry leaves distinct, and misses further points near the edges by about 1 meV. The crystal's lattice planes lie up to 13.5 Å apart, so each k-point near a band edge was put on a line of 16 across the zone, at right angles to those planes. As a check, the sums were repeated with lines of half as many, and with a Fourier series that is smoother from one line to the next, each time with other random shifts. That changes the given tables of Seebeck coefficients and conductivities by 5% or less, with a coefficient's size taken as at least 86 μV/K and at most 500.", "The undoped values hang on the gap, and the coefficient above all on the assumption that electrons and holes have the same relaxation time. At 900 K the two sets disagree even in its sign, so the bands alone don't settle it. At 900 K they hold only for a perfect crystal, since a real one's defects can outnumber so few carriers. At 300 and 600 K so few carriers cross the gap that they aren't given."]}, "run_times": {"this_property": ["r²SCAN+SOC single point with band energies, 3 runs (24 atoms, 24 k-points): from 29 s (bands at 27 k-points) to 76 s (bands at 110 k-points) on 16 vCPUs (AMD EPYC), summing to 2.9 min.", "r²SCAN+SOC single point with band energies, 4 runs (24 atoms, 24 k-points): from 79 s (bands at 160 k-points) to 5.3 min (bands at 161 k-points) on 16 vCPUs (Intel Xeon), summing to 13 min.", "BoltzTraP2, band interpolation and Boltzmann transport, 3 runs (24 atoms, 8 bands): from 16 s (444 irreducible k-points) to 30 s (838 irreducible k-points) on 4 vCPUs (AMD EPYC), summing to 70 s.", "Together these used 4.2 vCPU-hours."]}}